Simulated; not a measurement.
{"formula": "CdMn2O4", "space_group": "I4_1/amd", "property": "Bader charges", "method": {"name": "r²SCAN+U (U = 1.7 eV on Mn), with Bader's analysis of the density", "program": "our DFT code", "known_error": "In our tests on over 100 crystals, our DFT code's and VASP's mean charges of an element differed by 0.01 e in the median, and by about 0.3 e at most, in perchlorates, where our DFT code's match a calculation with all the electrons."}, "notes": ["A Bader charge is not an oxidation state: in a salt it's usually smaller, and in an alloy it also counts how the atoms share the space.", "Our own script averages the atoms' charges, and gives any maximum of the density on a bond between two like atoms of a non-metal or metalloid to those atoms.", "The remaining notes are on the crystal's structure and ground state.", "In our tests on oxides, the gap in r²SCAN with a U missed measured ones by 0.5 eV on average, and was about as often too wide as too narrow.", "r²SCAN+U can choose the wrong magnetic order, or give one to a crystal that really has none."], "caution": "The crystal's structure or ground state is in some doubt; see the notes after the results.", "structure": {"origin_choice": 2, "cell": {"a": 5.837, "c": 9.866}, "sites": [["Cd", "4a", 0, 0.75, 0.125], ["Mn", "8d", 0, 0, 0.5], ["O", "16h", 0, 0.0335, 0.2656]], "relaxed_in": "r²SCAN+U (U = 1.7 eV on Mn)", "starting_structure": "a calculated one from the Materials Project"}, "values": {"mean_charges_e": {"Cd": 1.29, "Mn": 1.81, "O": -1.23}, "mean_basin_volumes_Å3": {"Cd": 16.4, "Mn": 8.3, "O": 12.8}}, "ground_state": {"method": "r²SCAN+U", "program": "our DFT code", "energy_above_hull_meV_per_atom": 0, "magnetic_order": "antiferromagnetic"}, "notes_on_the_results": {"notes": ["The remaining notes are on the crystal's structure and ground state.", "Learned potentials relaxed some other structures of this formula and put them higher, and DFT didn't calculate them, so one may still be lower.", "In its magnetic order, a distortion strains the crystal by up to 0.6%, which is averaged out in the structure that is given."]}, "run_times": {"this_property": ["Our DFT code, r²SCAN+U single point with Bader charges (14 atoms, 245 k-points, spin-polarised): 24 s on 16 vCPUs (AMD EPYC)."]}}